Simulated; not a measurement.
{"formula": "Na4P2Se6", "space_group": "Cmce", "property": "dielectric response", "method": {"name": "r²SCAN perturbation theory for the field, and r²SCAN+rVV10 finite displacements for the vibrations, at 0 K", "program": "dft", "known_error": "In our tests against measurements, in r²SCAN, electronic permittivities of main-group and closed-shell compounds were typically 4% too high (65 crystals), and static ones under 20 were 4% off (85, mostly measured at room temperature)."}, "notes": ["The indices and the reflectance, at normal incidence, hold well below the gap and above the vibrations, and the polarisability is by Clausius and Mossotti's relation. A single permittivity is a mean over directions, and the single index and the reflectance follow from the mean electronic permittivity. The principal indices are listed lowest first, and the birefringence is their spread.", "Tensors have x along a and y in the plane of a and b, and a Born tensor is that of the atom at its site's listed position, with a row for each direction of the field. An element's sites are numbered in the structure's order.", "The listed frequencies are harmonic, at Γ and transverse, with each degenerate set given once, and a negative one is imaginary. Stability away from Γ wasn't calculated.", "The remaining notes are on the crystal's structure and ground state.", "The gap in r²SCAN+rVV10 is typically 20 to 30% too narrow, by our tests."], "caution": "Some of these results are doubtful; see the notes after them.", "values": {"static_permittivity": 7.99, "electronic_permittivity": 4.86, "ionic_permittivity": 3.14, "refractive_index": 2.2, "principal_refractive_indices": [2.15, 2.192, 2.267], "birefringence": 0.117, "reflectance_below_the_gap": 0.141, "electronic_polarisability_Å3_per_formula_unit": 41.1, "static_permittivity_tensor": [[7.45, 0, 0], [0, 7.71, 0], [0, 0, 8.82]], "electronic_permittivity_tensor": [[4.81, 0, 0], [0, 4.62, 0], [0, 0, 5.14]], "born_charges_e": [{"site": "Na1", "mean": 1.06, "tensor": [[1.36, 0, 0.44], [0, 0.83, 0], [0.34, 0, 0.98]]}, {"site": "Na2", "mean": 1.21, "tensor": [[0.81, 0, 0], [0, 1.41, -0.23], [0, -0.11, 1.4]]}, {"site": "P", "mean": 1.8, "tensor": [[2.08, 0, 0], [0, 1.14, -0.5], [0, -0.27, 2.17]]}, {"site": "Se1", "mean": -1.42, "tensor": [[-1.04, 0, 0], [0, -1.02, -0.16], [0, -0.14, -2.2]]}, {"site": "Se2", "mean": -1.32, "tensor": [[-1.61, -0.24, 0.33], [-0.28, -1.18, 0.26], [0.38, 0.17, -1.17]]}], "infrared_active_frequencies_cm-1": [46, 57, 62, 69, 83, 85, 96, 108, 109, 115, 124, 131, 141, 142, 143, 149, 149, 173, 181, 185, 186, 307, 310, 456, 457, 461], "permittivity_that_each_adds": [0.01, 0.04, 0.06, 0.17, 0.01, 0.0, 0.31, 0.06, 0.39, 0.26, 0.14, 0.01, 0.01, 0.33, 0.07, 0.01, 0.4, 0.18, 0.39, 0.0, 0.0, 0.02, 0.04, 0.1, 0.02, 0.1], "other_optical_frequencies_cm-1": [-5, 29, 54, 55, 57, 59, 64, 72, 83, 86, 88, 91, 99, 100, 108, 109, 110, 113, 116, 118, 123, 125, 125, 128, 142, 144, 149, 152, 155, 158, 167, 167, 179, 195, 224, 225, 454, 460, 460, 471, 479, 480, 484], "highest_polar_longitudinal_frequency_cm-1": 475}, "structure": {"cell": {"a": 11.705, "b": 13.168, "c": 7.952}, "sites": [["Na", "8e", 0.25, 0.0277, 0.25], ["Na", "8f", 0, 0.1849, 0.6541], ["P", "8f", 0, 0.0792, 0.0528], ["Se", "8f", 0, 0.0548, 0.3255], ["Se", "16g", 0.1549, 0.1551, 0.964]], "relaxed_in": "r²SCAN+rVV10", "starting_structure": "a calculated one from the Materials Project"}, "ground_state": {"method": "r²SCAN+rVV10", "program": "dft", "energy_above_hull_meV_per_atom": 0, "magnetic_order": "none"}, "notes_on_the_results": {"notes": ["Of the 3.14 that the ions add to the mean permittivity, 0.40 comes from the vibration at 149 cm⁻¹ (kinetic energy 73% Na and 26% Se), 0.39 from that at 109 cm⁻¹ (77% Na and 16% Se) and 0.39 from that at 181 cm⁻¹ (86% Na and 14% Se).", "The lowest optical vibration's kinetic energy is 73% Se and 27% Na, and the highest one's 91% P.", "The lowest frequency is too near zero to tell whether the crystal would distort, since for such a vibration a real one under 20 cm⁻¹ can't be told from an imaginary one.", "By site, the lowest vibration's kinetic energy is 44% Se1, 28% Se2 and 20% Na1.", "The structure's symmetry forbids piezoelectricity."]}, "run_times": {"this_property": ["r²SCAN+rVV10 finite-difference Γ-point phonons with their ground state (24 atoms, 24 k-points): 4.1 min on 16 vCPUs (AMD EPYC).", "r²SCAN DFPT permittivity and Born charges with their ground state (24 atoms, 24 k-points, further k-points of its own for the field's response): 11 min on 4 vCPUs (AMD EPYC 7R43).", "Together these used 1.9 vCPU-hours."]}}